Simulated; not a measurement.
{"formula": "Ag2HgSiTe2Se2", "space_group": "C2", "property": "spontaneous polarisation and its reversal", "method": {"name": "r²SCAN+rVV10, with a search for a non-polar structure from which the Berry phase could be followed, at 0 K", "program": "The DFT code, with our own scripts for that search", "known_error": "The error of these figures isn't known, since our tests against measurement counted no such run."}, "notes": ["Of six far references that were found, DFT was given only the two that a learned potential, PET-OMat, chose after relaxing each itself. No value here is the potential's.", "References were sought only in the crystal's primitive cell. An antipolar order that needs a larger cell wasn't tried, and could lie far lower, even below the crystal.", "The search can miss a real ferroelectric, as in our tests it did NaNO₂, which reverses by turning its groups.", "Spin–orbit coupling, which the path leaves out, may narrow the gap along it, and if it closes the gap the polarisation doesn't hold.", "The remaining notes are on the crystal's structure and ground state.", "r²SCAN+rVV10 puts Cu's and Ag's filled d levels too high, so such a compound's gap is typically 0.6 to 1.1 eV too narrow, and can close.", "With spin–orbit coupling a gap in r²SCAN+rVV10 is usually too narrow, so it needn't be nearer the real one than the gap without."], "caution": "Some of these results are doubtful; see the notes after them.", "values": {"spontaneous_polarisation_μC_per_cm2": null, "switching_barrier_upper_bound_meV_per_atom": null, "polar_well_depth_upper_bound_meV_per_atom": null, "ideal_switching_field_upper_bound_MV_per_cm": null}, "structure": {"cell": {"a": 13.377, "b": 6.056, "c": 6.024, "beta": 115.11}, "sites": [["Ag", "4c", 0.2454, 0, 0.292], ["Hg", "2a", 0, 0.609, 0], ["Si", "2b", 0, 0.0854, 0.5], ["Te", "4c", 0.1346, 0.8299, 0.8264], ["Se", "4c", 0.1062, 0.2772, 0.3553]], "relaxed_in": "r²SCAN+rVV10", "starting_structure": "a calculated one from the Open Quantum Materials Database"}, "ground_state": {"method": "r²SCAN+rVV10", "program": "dft", "energy_above_hull_meV_per_atom": 67, "magnetic_order": "none"}, "notes_on_the_results": {"notes": ["This run failed a check, so its figures are only in these notes, as calculated, and aren't given as values. The non-polar structure that was found is so distant that, without a firm path to it, it says little of the polar well.", "No firm polarisation or barrier is given. The reference is a non-polar structure halfway to the reversed crystal, but it has no gap, or one under 0.15 eV, in r²SCAN+rVV10 (whose gaps are usually too narrow). Followed across the little gap that is left, its path gives a polarisation of 60.2 μC/cm² along −b and a barrier of 352 meV per atom, which are too unsure to be given as values. Each atom is taken straight to a nearby place of its kind in the reversed copy, so routes on which a group turns far, and most on which layers slide, aren't tried.", "Relaxed with its symmetry held, the reference has space group C2/m, and came out 352 meV per atom above the crystal.", "With its own axes and origin, it has a = 14.442 Å, b = 5.019 Å, c = 6.78 Å and beta = 107.04°, with Ag at 4e (0.25, 0.25, 0), Hg at 2c (0, 0, 0.5), Si at 2b (0, 0.5, 0), Te at 4i (0.1066, 0, 0.2347) and Se at 4i (0.3988, 0, 0.2145).", "The reference lies so high that it says little of how firmly the crystal is polar, and no depth is given for the polar well.", "The search found only far references, which take a large shear, or a shift of over 1.2 Å for some atom or 0.56 Å as a root mean square. A real crystal may well not switch by so long a route.", "A path with a barrier of over 300 meV per atom doesn't show that a field could reverse the crystal."]}, "run_times": {"this_property": ["The learned potential PET-OMat, screening of polarisation-switching paths (8 atoms, 6 paths): 19 s on 4 vCPUs (Intel Xeon).", "r²SCAN+rVV10 relaxation, 4 runs (8 atoms): from 15 s (80 k-points, 6 steps) to 29 s (96 k-points, 19 steps) on 16 vCPUs, summing to 88 s.", "r²SCAN+rVV10 single point (8 atoms, 432 k-points): 14 s on 16 vCPUs (AMD EPYC).", "r²SCAN+rVV10 single point (8 atoms, 200 k-points): 24 s on 4 vCPUs (AMD EPYC).", "r²SCAN+rVV10 single point with band energies (8 atoms, 100 k-points, bands at 147 k-points): 15 s on 16 vCPUs (AMD EPYC).", "r²SCAN+rVV10 single point with band energies (8 atoms, 100 k-points, bands at 21 k-points): 20 s on 4 vCPUs (AMD EPYC).", "r²SCAN+rVV10 single point with Berry-phase polarisation, 10 runs (8 atoms, 294 k-points): 11 to 24 s each on 16 vCPUs (AMD EPYC), summing to 2.6 min.", "Together these used 76 vCPU-minutes."]}}